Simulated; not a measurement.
{"subject": "A step of wet etching: the Ge–H bond of GeH(GeH₃)₂–H, attacked in water by water, helped by F⁻, with 3 further water molecules", "context": "The cluster is a free molecule that stands for one site of germanium, with no lattice to hold it. The etchant is met in ammonium fluoride. Clusters and etchants are crossed systematically, so this needn't be a workable etch, and one step's rate isn't a film's etch rate.", "cluster_smiles": "[GeH3][GeH:1]([GeH3])[H:2]", "etchant_smiles": "[OH2:3].[F-]", "numbered_atoms": "1 is the centre, 2 leaves it, and 3 or an atom like it attacks. Protons on N, O, S and halogens are free to move, so the names are of the starting forms.", "total_charge": -1, "method": {"search": "A learned potential (OrbMol-v2), with a correction for the solvent that we fitted to DFT, searched at random for the complexes, intermediates and saddles, with protons passing directly or by way of the other molecules. It kept only paths on which the named etchant breaks the named bond, though a water may bind the centre too, and which leave the cluster's other bonds whole. So an attack by another of the molecules, on another bond or on a capping group may be faster. Most of that search ran on a quicker network that we taught to copy the potential, which then refined the lowest. All structures are closed shells, so no path by way of radicals, or of the solid's own electrons and holes, was searched.", "structures_and_vibrations": "B3LYP-D4 in PySCF, in a C-PCM continuum of water with SMD's radii (but at least 2 Å for metals), then converged the lowest candidates, followed each saddle downhill to both its ends by relaxations in short steps, and gave the vibrations, by differences of its forces. Its basis is def2-SVP on H to F, and def2-TZVP on heavier atoms without the main groups' f functions, with diffuse functions on N, chalcogens and halogens. Every structure, vibration and energy here is from DFT or beyond. ", "energies": "Final energies are single points by PySCF, in the def2-TZVPD basis with density fitting, in SMD's continuum of water at 25 °C, with SMD18's radii for Br and I and at least 2 Å for each metal. Elements past Kr have def2's scalar-relativistic core potentials, and there is no other relativity, no spin–orbit coupling and no counterpoise correction. The second continuum is C-PCM, with 1.2 times the van der Waals radii (1.32 Å for H, and at least 2.4 Å for metals) and no surface tensions. The values in a vacuum are on the same structures. There most ions with two or more negative charges don't bind their last electrons, which only the basis holds in. CCSD(T) is a composite estimate of its basis limit in a vacuum, with ωB97M-V's solvation energy added: Hartree–Fock in quadruple zeta, MP2's correlation extrapolated from triple and quadruple zeta (both by PySCF), and Psi4's DLPNO-CCSD(T) less its local MP2 in triple zeta, with its normal cut-offs, but for a tight one on pairs and looser ones on triples. The bases are jun-cc-pV(n+d)Z for H, B to F and Al to Cl, cc-pwCVnZ for the d block, and aug-cc-pwCVnZ less its highest diffuse shell for the heavier p block, with core potentials from Cu on. The d block's outer cores and the heavier p block's d shells are correlated, and other cores are frozen. On 14 small reactions of ours, the local approximation was 0.014 eV (0.6% of their mean size) from canonical CCSD(T) on average, and at most 0.04 eV (3%), and bound every complex a little too weakly.", "charges_and_bond_orders": "Charges, Wiberg's bond orders (both in intrinsic atomic orbitals) and frontier levels are ωB97M-V's in SMD. Atoms are numbered by their lines in that point's own structure, and angles are in degrees.", "free_energies": "A free energy adds to each method's energy the zero-point and thermal terms of a rigid rotor and harmonic oscillator, with Grimme's free-rotor entropy for soft modes, at 1 mol/L. Each state is the lowest arrangement that was found for it, with no symmetry number or entropy of conformers, so values are for one bond. Changes of conformer and of hydrogen bonds, the moves of protons away from an intermediate's centre or within the reactants' and products' complexes, and a metal's uptake of water are all taken to be fast.", "barriers_and_rates": "The barrier is the largest rise in free energy along the path, from the separate reactants, their complex, or any intermediate that is reached before that rise's top. B3LYP-D4, with estimated thermal terms, judges which minima off the path are so reached. But where such a minimum seemed deep enough to raise the barrier, and its way in lay within about 30 kJ/mol of that top, ωB97M-V at 25 °C settles it for all methods. Every method's barrier is along the path that is lowest by ωB97M-V, which needn't be its own lowest. Rates are Eyring's, with no tunnelling or recrossing. The continuum is that of pure water at 25 °C at every temperature, which is a rough stand-in for a hot or concentrated bath, and its own entropy is counted in the energy. Bringing molecules together costs a gas's entropy here, so a barrier from the separate reactants probably grows too fast with temperature, by roughly 15 kJ/mol in 100 K, and these rates give no reliable activation energy."}, "known_errors": "These calculations missed their check against measurements, in every method. On 31 measured rates of molecules in water, ωB97M-V's barriers are 13 kJ/mol (17%) off on average, which is over a hundredfold in rate. It orders 49 of 53 clearly different pairs of molecules' rates rightly, but its differences are about as far off as the measured ones are large. Against 19 etch rates of Si, Ge and their compounds, each taken as one site's barrier, it's 27 kJ/mol (30%) off, and orders only 16 of 21 clear pairs rightly, so it doesn't predict selectivities. Its 22 activation energies are 30 kJ/mol (51%) too low on average. No molecule tested an oxidation, fluoride's attack on Si, or any bond of Si or Ge but Si–O, and nothing tested HfO₂, ZrO₂, a low-k film or any III–V compound but AlN. For bonds of Ge, ωB97M-V rightly makes SiGe slower than Si in TMAH, but with a barrier 40 kJ/mol (46%) too high. That of Ge in H₂O₂ is 57 (83%) too high, which wrongly makes it slower than Si there, though it really etches far faster. Water's own path also runs in such a bath, so a barrier above water's doesn't mean that this etchant slows the step. In our own tests, three new searches in place of the one, with an earlier and less thorough way of following them up, moved 102 barriers by 4 kJ/mol (6%) on average, 13 of them by over 10, and by at most 26. Converging and vibrating the structures again in a triple-zeta basis on every atom moved 21 smaller cases' barriers by 1.2 kJ/mol (1.4%) on average, and by at most 4. The forces leave out the grid's response. Adding it, on a finer grid, moved 34 structures' free energies by 0.3 kJ/mol on average (0.4% of a typical barrier), and by at most 3.", "separate_reactants": {"about": "The zero of every level is the cluster alone at 1 mol/L, and the etchant together with its waters at 1 mol/L, each in the continuum. The etchant's waters are arranged as in a further search, for forms with fewer hydrogen bonds, whose softer vibrations lower the free energy. ", "cluster": {"centre": "Ge2", "centre's_charge": 0.15, "centre's_neighbours": [{"atoms": "Ge2–H7", "group": "H, which leaves", "length_ang": 1.546, "bond_order": 0.97, "charge": -0.08}, {"atoms": "Ge2–Ge1", "group": "GeH₃", "length_ang": 2.437, "bond_order": 0.99, "charge": 0.28, "angle_from_the_leaving_atom": 110}, {"atoms": "Ge2–Ge3", "group": "GeH₃", "length_ang": 2.437, "bond_order": 0.99, "charge": 0.28, "angle_from_the_leaving_atom": 110}, {"atoms": "Ge2–H8", "group": "H", "length_ang": 1.546, "bond_order": 0.97, "charge": -0.08, "angle_from_the_leaving_atom": 107}], "highest_filled_eV": -9.348, "lowest_empty_eV": 1.337}, "etchant_with_its_waters": {"molecules": "F⁻ + 4 H₂O", "highest_filled_eV": -11.175, "imaginary_modes_counted_as_real_per_cm": ["52i", "10i"]}}, "mechanism": "direct: no adduct of the new group was found to lie on the path", "lowest_path_found": [{"point": "the reactants' complex", "molecules": "Ge₃H₈ + F⁻ + 4 H₂O", "free_energy_at_25_C_kJ_per_mol": {"ωB97M-V": 43.1, "PBE0-D3(BJ)": 41.4, "r²SCAN-D4": 40.8, "LC-ωPBE-D3(BJ)": 43.9, "ωB97M-V in C-PCM": 51.5}, "energy_without_thermal_terms_by_ωB97M-V_kJ_per_mol": -27.0, "centre": "Ge2", "centre's_charge": 0.14, "centre's_neighbours": [{"atoms": "Ge2–H4", "group": "H, which leaves", "length_ang": 1.541, "bond_order": 0.96, "charge": -0.08}, {"atoms": "Ge2–Ge1", "group": "GeH₃", "length_ang": 2.435, "bond_order": 0.99, "charge": 0.27, "angle_from_the_leaving_atom": 111}, {"atoms": "Ge2–Ge3", "group": "GeH₃", "length_ang": 2.435, "bond_order": 1.0, "charge": 0.27, "angle_from_the_leaving_atom": 110}, {"atoms": "Ge2–H13", "group": "H", "length_ang": 1.547, "bond_order": 0.97, "charge": -0.07, "angle_from_the_leaving_atom": 107}]}, {"point": "saddle 1", "what": "Between the two ends of its descents, Ge2–O5 forms, Ge2–H4 breaks and H19 moves from F6 to H4.", "unstable_mode_per_cm": "325i", "that_mode_mostly_changes": ["H4–H19", "F6–H19", "Ge2–H4"], "free_energy_at_25_C_kJ_per_mol": {"ωB97M-V": 178.2, "PBE0-D3(BJ)": 167.6, "r²SCAN-D4": 160.0, "LC-ωPBE-D3(BJ)": 181.4, "ωB97M-V in C-PCM": 169.5}, "energy_without_thermal_terms_by_ωB97M-V_kJ_per_mol": 118.2, "centre": "Ge2", "centre's_charge": 0.42, "centre's_neighbours": [{"atoms": "Ge2–H4", "group": "H₂, which leaves", "length_ang": 1.975, "bond_order": 0.34, "charge": -0.3}, {"atoms": "Ge2–Ge1", "group": "GeH₃", "length_ang": 2.435, "bond_order": 0.97, "charge": 0.27, "angle_from_the_leaving_atom": 85}, {"atoms": "Ge2–Ge3", "group": "GeH₃", "length_ang": 2.432, "bond_order": 0.97, "charge": 0.27, "angle_from_the_leaving_atom": 84}, {"atoms": "Ge2–O5", "group": "OH", "length_ang": 2.004, "bond_order": 0.46, "charge": -0.85, "hydrogen_bonds_accepted": 2, "angle_from_the_leaving_atom": 177}, {"atoms": "Ge2–H13", "group": "H", "length_ang": 1.543, "bond_order": 0.93, "charge": -0.09, "angle_from_the_leaving_atom": 83}], "other_changing_bonds": [{"atoms": "H4–H19", "length_ang": 1.051, "bond_order": 0.4}, {"atoms": "F6–H19", "length_ang": 1.111, "bond_order": 0.43}]}, {"point": "the products' complex", "molecules": "Ge₃H₈O + F⁻ + H₂ + 3 H₂O", "free_energy_at_25_C_kJ_per_mol": {"ωB97M-V": 47.5, "PBE0-D3(BJ)": 50.9, "r²SCAN-D4": 39.9, "LC-ωPBE-D3(BJ)": 52.4, "ωB97M-V in C-PCM": 49.5}, "energy_without_thermal_terms_by_ωB97M-V_kJ_per_mol": -2.6, "centre": "Ge2", "centre's_charge": 0.57, "centre's_neighbours": [{"atoms": "Ge2–H4", "group": "H₂, which leaves", "length_ang": 4.086, "bond_order": 0, "charge": -0.0}, {"atoms": "Ge2–Ge1", "group": "GeH₃", "length_ang": 2.445, "bond_order": 0.96, "charge": 0.26}, {"atoms": "Ge2–Ge3", "group": "GeH₃", "length_ang": 2.451, "bond_order": 0.95, "charge": 0.24}, {"atoms": "Ge2–O8", "group": "OH", "length_ang": 1.83, "bond_order": 0.75, "charge": -0.88, "hydrogen_bonds_accepted": 1}, {"atoms": "Ge2–H13", "group": "H", "length_ang": 1.546, "bond_order": 0.94, "charge": -0.09}], "imaginary_modes_counted_as_real_per_cm": ["34i"]}], "barrier": {"at_25_C_kJ_per_mol": {"ωB97M-V": 178.2, "PBE0-D3(BJ)": 167.6, "r²SCAN-D4": 160.0, "LC-ωPBE-D3(BJ)": 181.4, "ωB97M-V in C-PCM": 169.5}, "range_over_the_methods_kJ_per_mol": 21.4, "that_range_as_percent_of_ωB97M-V's_barrier": 12, "by_ωB97M-V_it_runs": "from the separate reactants to saddle 1", "its_parts_by_ωB97M-V_kJ_per_mol": {"energy_in_a_vacuum": 72.7, "the_continuum": 45.5, "zero_point_energy": -3.8, "thermal_enthalpy": -4.5, "minus_T_times_entropy": 68.3}, "the_same_rise_by_the_structures'_B3LYP-D4_kJ_per_mol": 174.8}, "rates": [{"celsius": 25, "barrier_by_ωB97M-V_kJ_per_mol": 178.2, "log10_of_the_rate_per_second_with_1_mol_per_L_of_etchant": {"ωB97M-V": -18.4, "PBE0-D3(BJ)": -16.6, "r²SCAN-D4": -15.2, "LC-ωPBE-D3(BJ)": -19.0, "ωB97M-V in C-PCM": -16.9}, "log10_of_the_dilute_rate_constant_from_the_separate_reactants_by_ωB97M-V_L_per_mol_s": -18.4}, {"celsius": 80, "barrier_by_ωB97M-V_kJ_per_mol": 190.3, "log10_of_the_rate_per_second_with_1_mol_per_L_of_etchant": {"ωB97M-V": -15.3, "PBE0-D3(BJ)": -13.7, "r²SCAN-D4": -12.6, "LC-ωPBE-D3(BJ)": -15.8, "ωB97M-V in C-PCM": -14.0}}], "net_reaction": {"about": "That bond's reaction with the neutral reagent, between separate molecules in the continuum with no explicit water, each at 1 mol/L but for water, which is pure. Against eight measured equilibria, ωB97M-V's net reactions are 28 kJ/mol (109%) too favourable for the four in which HF replaces a borate's OH, and 6 (47%) off on average for the rest.", "smiles": "O + [GeH3][GeH2][GeH3] >> [H][H] + [OH][GeH]([GeH3])[GeH3]", "free_energy_at_25_C_kJ_per_mol": {"ωB97M-V": 6.4, "PBE0-D3(BJ)": 11.6, "r²SCAN-D4": 1.1, "LC-ωPBE-D3(BJ)": 10.6, "CCSD(T)": 9.6, "ωB97M-V in C-PCM": 5.1}, "energy_without_thermal_terms_by_ωB97M-V_kJ_per_mol": 19.8}, "other_saddles_or_held_points": {"about": "These are the structures' own B3LYP-D4 energies, with no thermal terms, above the reactants' complex. None is on the paths above.", "list": [{"between": ["the reactants' complex", "an adduct"], "is_a_saddle": true, "energy_kJ_per_mol": 146.7, "changing_bonds_ang": ["Ge–O 2.41", "O–H 1.47", "O–H 1.05"]}]}, "starts_in_the_search": 8484, "series": ["Ge–H, with H or GeH₃ on the centre, in which what changes is the number of GeH₃ groups on the centre", "MH–H with two M′H₃ groups, in which what changes is the elements M and M′", "GeH(GeH₃)₂–H with each etchant"], "structures_ang": {"the separate cluster": ["Ge 0.078 -1.775 1.013", "Ge -0.942 0.286 0.205", "Ge 0.616 1.564 -1.163", "H 1.325 -1.458 1.865", "H -0.905 -2.591 1.881", "H 0.518 -2.656 -0.175", "H -2.202 -0.053 -0.624", "H -1.400 1.145 1.406", "H -0.028 2.865 -1.689", "H 1.074 0.728 -2.376", "H 1.867 1.945 -0.344"], "the reactants' complex": ["Ge 1.596 2.170 -1.369", "Ge -0.339 0.712 -1.615", "Ge 0.357 -1.496 -2.373", "H -1.119 0.605 -0.290", "O -2.454 -2.546 0.341", "F -0.887 -1.461 2.100", "O 1.526 -0.795 1.466", "O -1.773 0.923 2.554", "O 0.899 1.815 2.313", "H 2.207 2.453 -2.759", "H 1.218 3.523 -0.730", "H 2.684 1.508 -0.501", "H -1.297 1.321 -2.664", "H 1.385 -2.111 -1.401", "H 1.015 -1.399 -3.765", "H -0.841 -2.467 -2.478", "H -2.036 -2.418 -0.522", "H -1.829 -2.127 0.996", "H 1.608 -0.878 0.504", "H 0.595 -1.101 1.675", "H -1.472 -0.015 2.375", "H -2.224 1.193 1.740", "H -0.059 1.633 2.429", "H 1.240 0.957 1.974"], "saddle 1": ["Ge -1.806 1.319 1.849", "Ge -0.710 -0.662 0.955", "Ge -0.748 -1.079 -1.440", "H -2.523 -1.444 0.913", "O 1.165 0.044 0.981", "F -4.444 -0.891 0.089", "O 3.016 -1.371 -0.321", "O 1.235 2.163 -0.657", "O 3.379 0.884 -1.988", "H -2.721 1.936 0.769", "H -0.787 2.395 2.288", "H -2.688 0.965 3.066", "H -0.418 -1.835 1.915", "H 0.561 -0.684 -2.154", "H -1.903 -0.270 -2.067", "H -1.018 -2.574 -1.715", "H 1.431 0.270 1.886", "H 2.311 -0.887 0.199", "H -3.452 -1.165 0.508", "H 2.536 -2.063 -0.801", "H 1.190 1.401 -0.010", "H 0.422 2.088 -1.178", "H 3.332 0.047 -1.475", "H 2.640 1.412 -1.612"], "the products' complex": ["Ge 1.396 -1.528 -2.336", "Ge -0.231 0.169 -1.666", "Ge 0.782 2.174 -0.686", "H 0.105 -3.265 0.522", "O -1.540 1.365 2.868", "F -0.493 -0.790 1.909", "O -3.097 1.468 0.502", "O -1.437 -0.542 -0.487", "O 2.067 -0.552 1.553", "H 2.377 -1.851 -1.191", "H 0.700 -2.838 -2.760", "H 2.217 -0.997 -3.531", "H -1.138 0.532 -2.865", "H 2.319 2.109 -0.799", "H 0.300 3.442 -1.423", "H 0.404 2.303 0.802", "H -1.100 0.532 2.526", "H -0.867 2.056 2.771", "H -2.587 0.756 0.050", "H -2.636 1.541 1.366", "H 0.197 -3.907 0.125", "H -1.040 -0.677 0.422", "H 1.082 -0.650 1.682", "H 2.224 -0.852 0.646"]}, "run_times": ["search by a learned potential (OrbMol-v2) plus a model of solvation (24 atoms): 635 s on 32 vCPUs (AMD EPYC).", "convergence of saddles, with the descents to their ends, by B3LYP-D4 in C-PCM water, in PySCF, 5 runs (24 atoms): 542 to 1,524 s each on 8 vCPUs (AMD EPYC).", "relaxation of the lowest candidates by B3LYP-D4 in C-PCM water, in PySCF, 2 runs (24 atoms): 446 to 526 s each on 8 vCPUs (AMD EPYC).", "vibrations by B3LYP-D4 in C-PCM water, in PySCF, 4 runs (12 to 24 atoms): 214 to 928 s each on 16 vCPUs (AMD EPYC, Intel Xeon).", "search by a learned potential (OrbMol-v2) plus a model of solvation, 3 runs (11 to 13 atoms): 18 to 417 s each on 16 vCPUs (AMD EPYC).", "relaxation of the lowest candidates by B3LYP-D4 in C-PCM water, in PySCF, 5 runs (2 to 13 atoms): 12 to 125 s each on 4 vCPUs (AMD EPYC).", "vibrations by B3LYP-D4 in C-PCM water, in PySCF, 4 runs (2 to 13 atoms): 4 to 227 s each on 4 vCPUs (AMD EPYC).", "search by a learned potential (OrbMol-v2) plus a model of solvation, 2 runs (2 to 3 atoms): 10 to 13 s each on 4 vCPUs (AMD EPYC).", "def2-TZVPD single points in PySCF, in four functionals in SMD water, and in ωB97M-V also in C-PCM and a vacuum, 8 runs (2 to 24 atoms): 5 to 1,059 s each on 4 vCPUs (AMD EPYC, Intel Xeon)."]}